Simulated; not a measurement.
{"formula": "Eu2YbTaO6", "space_group": "C2/m", "property": "orbital make-up of the electronic states", "method": {"name": "r²SCAN, with Löwdin's projections of the states", "program": "our DFT code", "known_error": "In our tests on 61 crystals, our DFT code and VASP agreed within 0.05 eV on a centre and 1 point on a share nine times in ten, but another choice of orbitals often changes a share by 10 to 60% of itself, and typically moves a centre by 0.1 eV, or by 0.3 for an early metal's d and 0.7 for a metal's p."}, "notes": ["Our DFT code projects the states on free atoms' orbitals, made orthogonal by Löwdin's method, and our own script averages over energy, so counts and shares are approximate.", "A shell's centre is the mean energy of the middle 80% of its filled states, over all its element's atoms, and its marks are the means around their 10% and 90% points. Its count includes its share of the bonds, so a formally empty shell has one too.", "What a shell has below the lowest energy that is counted, as in the 2s bands of N, O and F, is left out, so its count can be short.", "Energies are from the Fermi level, and states are counted down to −12 eV. A shell may have gaps between its marks, so its centre is a mean and needn't be a level. Weight in a distant band can pull a mark far out, and the centre too.", "Densities of states are of both spins, and are converged to about 5%, except beside narrow peaks and in dips. Those at the Fermi level are averaged over about 0.1 eV, so beside a steep edge they take in its tail.", "Most metals' empty p shells aren't projected on, so their neighbours' counts and shares take in part of that weight.", "The d shells of Eu and Yb are wide enough to take in part of the neighbours' states, so their weight in the filled states and at the Fermi level can be too high.", "The remaining notes are on the crystal's structure and ground state.", "r²SCAN can make the volume of a compound of divalent Eu 5% too small. r²SCAN binds trivalent Yb too weakly, by about 0.6 eV for each Yb atom beyond its usual error, and divalent YbCl₂ by 0.4, in our tests against measurement. It also puts Yb's filled 4f levels too high, which narrows the gap of a compound of divalent Yb or closes it.", "r²SCAN can give a metal moments that are too large, or that the real one lacks, and can choose the wrong order."], "caution": "The crystal's structure or ground state is in some doubt; see the notes after the results.", "structure": {"cell": {"a": 9.956, "b": 5.796, "c": 5.831, "beta": 124.69}, "sites": [["Eu", "4i", 0.2477, 0, 0.7283], ["Yb", "2a", 0, 0, 0], ["Ta", "2d", 0, 0.5, 0.5], ["O", "4i", 0.2689, 0, 0.1648], ["O", "8j", 0.0597, 0.2605, 0.3274]], "relaxed_in": "r²SCAN", "starting_structure": "a calculated one from the Alexandria database"}, "values": {"filled_shells": {"Eu 5d": {"electrons_per_atom": 0.9, "centre_eV": -5.31, "lower_mark_eV": -6.9, "upper_mark_eV": -3.5}, "Eu 4f": {"electrons_per_atom": 6.8, "centre_eV": -0.29, "lower_mark_eV": -0.4, "upper_mark_eV": -0.1}, "Yb 5d": {"electrons_per_atom": 1.1, "centre_eV": -5.51, "lower_mark_eV": -7.0, "upper_mark_eV": -4.0}, "Yb 4f": {"electrons_per_atom": 13.3, "centre_eV": -1.3, "lower_mark_eV": -1.9, "upper_mark_eV": -0.7}, "Ta 5d": {"electrons_per_atom": 2.3, "centre_eV": -6.51, "lower_mark_eV": -7.1, "upper_mark_eV": -5.2}, "O 2p": {"electrons_per_atom": 4.9, "centre_eV": -5.01, "lower_mark_eV": -6.8, "upper_mark_eV": -3.7}}, "states_at_the_fermi_level_per_eV_per_atom": 1.17, "mean_states_per_eV_per_atom_in_ranges_from_the_fermi_level": {"−1.5 to 0 eV": 1.56, "−0.3 to 0 eV": 2.53, "0 to 0.3 eV": 0.35, "0 to 1.5 eV": 0.085}, "shares_at_the_fermi_level_percent": {"Eu 4f": 69, "Yb 4f": 27, "O 2p": 2, "Eu 5d": 1}, "states_at_the_fermi_level_per_eV_per_atom_of_its_element": {"Eu 5d": 0.051, "Eu 4f": 4.03, "Yb 5d": 0.019, "Yb 4f": 3.18, "Ta 5d": 0.058, "O 2p": 0.038}}, "ground_state": {"method": "r²SCAN", "program": "our DFT code", "energy_above_hull_meV_per_atom": 18, "magnetic_order": "ferrimagnetic", "kind_of_order_is_decided_in_this_method": false}, "notes_on_the_results": {"notes": ["Within 1.5 eV of the Fermi level the density of states, per eV and atom and averaged over about 0.1 eV, is highest (3.31) at −0.25 eV. It stays above half of that from −0.47 to −0.08 eV. Unaveraged, it is under 0.002, as in a gap or a very light band, from about +0.13 to +1.03 eV.", "These states are calculated without spin–orbit coupling, which would split Eu 4f, Ta 5d and Yb 4f.", "The remaining notes are on the crystal's structure and ground state.", "The crystal lies 18 meV per atom above another structure of this formula, one built by analogy with a form of Sr₂YbTaO₆, in space group P2_1/c.", "The magnetic order is undecided, since the lowest states are too close to rank with confidence.", "r²SCAN puts europium's filled 4f states too high, which often closes a gap, and then makes its magnetic order unreliable. In that functional the crystal's electrons nearly fill whole bands, so the real one may well be a semiconductor.", "Spin–orbit coupling takes the ground state's density of states at the Fermi level from 1.17 to 1.45 per eV per atom. So large a change may come from a sharp peak, and is then unreliable."]}, "run_times": {"this_property": ["Our DFT code, r²SCAN single point with density of states (10 atoms, 8×8×8 k-mesh, 14×14×14 k-mesh for the density of states, spin-polarised): 5.2 min on 16 vCPUs (Intel Xeon)."]}}